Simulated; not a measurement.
{"formula": "CsHg2PuCl8", "space_group": "P-1", "property": "band gap", "method": {"name": "HSE06, without phonons or spin–orbit coupling", "program": "dft", "known_error": "We have no test on such magnets, and in our tests on four magnetic dioxides of actinides HSE06 missed the measured gap by 0.3 eV on average."}, "notes": ["HSE06 with spin–orbit coupling isn't set up here for magnets.", "Spin–orbit coupling, which is left out, splits a partly filled f shell, and may change this gap markedly.", "Coordinates of k are in the reciprocal axes of the conventional cell.", "The remaining notes are on the crystal's structure and ground state.", "A partly filled 5f shell has several states in r²SCAN, and a calculation can end in one that is up to 0.1 eV per atom above the lowest, with another gap and another ranking of the magnetic orders.", "r²SCAN puts the filled 5f levels of plutonium too high and the empty ones too low, so the real gap may be much wider than r²SCAN's, as it was by 1.5 to 2 eV in our tests of three dioxides.", "The ground state's two gaps alone don't show whether spin–orbit coupling has inverted the bands.", "r²SCAN+rVV10 can choose the wrong magnetic order, or give one to a crystal that really has none."], "caution": "The crystal's structure or ground state is in some doubt; see the notes after the results.", "values": {"band_gap_eV": 2.84, "gap_type": "direct", "valence_top_at": "Γ", "conduction_bottom_at": "Γ", "least_direct_gap_eV": 2.84, "band_gap_with_spin_orbit_eV": null}, "structure": {"cell": {"a": 6.334, "b": 6.897, "c": 9.064, "alpha": 109.08, "beta": 97.4, "gamma": 96.75}, "sites": [["Cs", "1a", 0, 0, 0], ["Hg", "2i", 0.4671, 0.3023, 0.7761], ["Pu", "1g", 0, 0.5, 0.5], ["Cl", "2i", 0.0935, 0.5657, 0.2329], ["Cl", "2i", 0.2177, 0.8788, 0.6693], ["Cl", "2i", 0.3436, 0.281, 0.5103], ["Cl", "2i", 0.46, 0.7327, 0.9711]], "relaxed_in": "r²SCAN+rVV10", "starting_structure": "a calculated one from the Alexandria database"}, "ground_state": {"method": "r²SCAN+rVV10", "program": "dft", "energy_above_hull_meV_per_atom": 86, "band_gap_eV": 0.92, "band_gap_with_spin_orbit_eV": 0.61, "magnetic_order": "ferromagnetic", "kind_of_order_is_decided_in_this_method": false}, "notes_on_the_results": {"notes": ["Both edges belong to the majority spin.", "The valence bands are as high at the zone-boundary point k = (0, 0, 0.5), to within 0.01 eV.", "The remaining notes are on the crystal's structure and ground state.", "The ground state's moments on plutonium are the spins alone, without the orbital moments that spin–orbit coupling brings. The real moments on plutonium, and their order, may be quite different, or they may vanish.", "The magnetic order is undecided, since the lowest states are too close to rank with confidence."]}, "run_times": {"this_property": ["HSE06 single point with band energies, 2 runs (12 atoms, 24 k-points, bands at 6 k-points, spin-polarised): 6.4 to 10 min each on 16 vCPUs.", "PBEsol+U single point, 2 runs (12 atoms, 12 k-points, spin-polarised): 20 s to 3.4 min each on 4 vCPUs (Intel Xeon).", "PBEsol+U search for the lowest filling of the orbitals (12 atoms, 12 k-points, spin-polarised, light settings): 3.0 min on 4 vCPUs (Intel Xeon).", "Together these used 4.9 vCPU-hours."]}}